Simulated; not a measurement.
{"formula": "Y2Cu2O2SeS", "space_group": "P4mm", "property": "Raman spectrum", "method": {"name": "harmonic modes at Γ, from force constants, Born charges and Raman tensors by perturbation theory in r²SCAN, with Placzek's formula for a powder's areas at 532 nm and 300 K, off resonance", "program": "The DFT code, with our own scripts for the modes, their symmetries and their areas", "known_error": "In our tests on 40 insulators, half of 110 measured Raman lines were met within 1.4%, and nine in ten within 7%; the line of largest area was the one that is measured strongest in 8 of 10 crystals (whose spectra we took from memory), and no efficiency was set against a measured one."}, "notes": ["Strongest means of largest area. Widths aren't calculated, and a narrow line may stand taller.", "Only a few kinds of bond are examined in naming a mode's motion, so it may also stretch others.", "Copper's filled 3d levels lie too high in r²SCAN, which often makes the gap far too narrow, so the electrons' response may be several times too large.", "Stability away from Γ wasn't calculated.", "The remaining notes are on the crystal's structure and ground state.", "r²SCAN puts Cu's and Ag's filled d levels too high, so such a compound's gap is typically 0.6 to 1.1 eV too narrow, and can close."], "caution": "Some of these results are doubtful; see the notes after them.", "structure": {"cell": {"a": 3.842, "c": 8.544}, "sites": [["Y", "1a", 0, 0, 0], ["Y", "1b", 0.5, 0.5, 0.2635], ["Cu", "2c", 0.5, 0, 0.6544], ["O", "2c", 0.5, 0, 0.1316], ["Se", "1a", 0, 0, 0.46], ["S", "1b", 0.5, 0.5, 0.8146]], "relaxed_in": "r²SCAN", "starting_structure": "a calculated one from the Open Quantum Materials Database"}, "values": {"lines_allowed_by_symmetry": 14, "strongest_line_cm-1": 89, "strongest_line_percent_of_area": 36, "strongest_line_efficiency_1e-9_per_cm_per_sr": 710, "total_efficiency_1e-9_per_cm_per_sr": 2000, "lines": [{"frequency_cm-1": 55, "symmetry": "E", "area_percent_of_strongest": "<1", "kinetic_energy_and_motion": "Cu 52%, Y 40%"}, {"frequency_cm-1": 84, "symmetry": "E", "area_percent_of_strongest": 84, "kinetic_energy_and_motion": "Cu 74%"}, {"frequency_cm-1": 89, "symmetry": "B1", "area_percent_of_strongest": 100, "kinetic_energy_and_motion": "Cu 100%"}, {"frequency_cm-1": 105, "symmetry": "E", "area_percent_of_strongest": "<1", "kinetic_energy_and_motion": "Se 61%, Cu 23%"}, {"frequency_cm-1": 107, "symmetry": "A1", "area_percent_of_strongest": 5, "kinetic_energy_and_motion": "Cu 46%, Y 44%"}, {"frequency_cm-1": 158, "symmetry": "E", "area_percent_of_strongest": "<1", "kinetic_energy_and_motion": "Y 98%"}, {"frequency_cm-1": 161, "symmetry": "A1", "area_percent_of_strongest": 2, "kinetic_energy_and_motion": "Se 66%, Cu 24%"}, {"frequency_cm-1": 209, "symmetry": "E", "area_percent_of_strongest": 10, "kinetic_energy_and_motion": "S 71%, Cu 22%; stretches Cu–S"}, {"frequency_cm-1": 238, "symmetry": "A1", "area_percent_of_strongest": 7, "kinetic_energy_and_motion": "Y 58%, S 37%"}, {"frequency_cm-1": 266, "symmetry": "A1", "area_percent_of_strongest": 24, "kinetic_energy_and_motion": "S 48%, Y 43%"}, {"frequency_cm-1": 361, "symmetry": "B1", "area_percent_of_strongest": 31, "kinetic_energy_and_motion": "O 100%; stretches Y–O"}, {"frequency_cm-1": 381, "symmetry": "E", "area_percent_of_strongest": "<1", "kinetic_energy_and_motion": "O 87%; stretches Y–O"}, {"frequency_cm-1": 496, "symmetry": "A1", "area_percent_of_strongest": "<1", "kinetic_energy_and_motion": "O 87%; stretches Y–O"}, {"frequency_cm-1": 540, "symmetry": "E", "area_percent_of_strongest": 14, "kinetic_energy_and_motion": "O 99%; stretches Y–O"}], "optical_modes_by_where_symmetry_allows_them": {"Raman": "2B1", "Raman and infrared": "5A1 + 7E"}, "mean_electronic_permittivity": 6.73}, "ground_state": {"method": "r²SCAN", "program": "dft", "energy_above_hull_meV_per_atom": 42, "magnetic_order": "none"}, "notes_on_the_results": {"notes": ["The line at 84 cm⁻¹ is 84% as strong as the strongest, so a small error could make them change places.", "In the vibration at 89 cm⁻¹, with the largest move of an atom taken as 0.1 Å, the first-order changes of length include −0.06 to +0.06 Å for Cu–S (2.36 Å long) and −0.07 to +0.07 Å for Cu–Se (2.54 Å long).", "With a least direct gap of only 1.86 eV in r²SCAN, the Raman strengths are rough, and in our test a gap of 1.2 eV gave ZnO the wrong strongest line. They grow fast as a gap narrows, so any error in the gap shows in them, and a laser of 2.33 eV that is near the real gap, or above it, gives other strengths, by resonance.", "Polar modes are given at their transverse frequencies, with only the Raman area that is scattered within about 15 cm⁻¹ of those. Their longitudinal and oblique waves scatter at other frequencies, up to 590 cm⁻¹, and are left out of the lines, the total and the shares."]}, "run_times": {"this_property": ["r²SCAN DFPT Γ-point phonons, permittivity and Born charges with their ground state (8 atoms, 128 k-points, further k-points of its own for the field's response): 32 s on 16 vCPUs (AMD EPYC).", "r²SCAN DFPT Raman tensors and χ⁽²⁾ with their ground state (8 atoms, 108 k-points, 324-point k-mesh for the density and further k-points of its own for the field's response): 2.7 min on 16 vCPUs (AMD EPYC).", "Together these used 52 vCPU-minutes."]}}